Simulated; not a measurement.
{"material": "amorphous Si₀.₉Nb₀.₁O₂.₀₅ on GaN", "family": "amorphous insulators on GaN and silicon carbide", "design": {"channel": "GaN", "host": "Si", "guest": "Nb", "share": 0.1, "nitrogen": 0}, "what": "one periodic stack of amorphous Si₀.₉Nb₀.₁O₂.₀₅ and GaN(0001), with two interfaces", "formula": "Ga120Nb4H18N120O89Si35", "method": "Quenched from the melt with the learned potential PET-MAD, and partly relaxed in r²SCAN with the channel's inner planes held. The barriers use this stack's line-up, HSE06 edges for the channel, and dielectric-dependent PBE0 edges for the vibrating glass. The channel is two mirrored halves, whose backs are capped with hydrogen and face each other across a gap.", "check_against_measurements": {"summary": "Barriers for holes were compared with 18 photoemission values from three groups, mostly of simple oxides on GaN. A change of insulator within one group's values was 0.63 eV off, against 1.03 eV for predicting no change, but among the metal oxides alone it was hardly better than predicting no change. Barriers for electrons failed the same check (1.6 eV off, no better than no change), and oxynitrides, the interface's own dipole and the other properties are unchecked.", "properties": {"barrier for holes": {"bar": "missed, with an error in a change of 0.63 eV, where 0.5 was allowed and predicting no change gives 1.03", "least_change_taken_as_resolved": "0.65 eV"}}, "failed": {"barrier for electrons": "an error in a change of 1.63 eV, against a bar of 0.50 and 1.60 for predicting no change"}}, "known_limit": "Against 12 measured cases on GaN and SiC, ten of this method's conduction edges were within about 0.8 eV, as often high as low. MgO's was about 3 eV too low, and that of an oxide of Al and Ti 1.5 eV too high. So a change in the barrier for electrons between insulators was no better than predicting none.", "caveats": ["By our own rule, a cell is partly crystallised if its cations' strongest Bragg peak is over half a perfect crystal's. Glassy ones have 0.15 to 0.4 of it, and some lie between.", "The hybrid's gaps of these glasses can miss those of real films by about 2 eV either way. Silica's is 9.9 eV against a measured 8.9 (Afanas'ev and Stesmans, 2000), and MgO's barriers on GaN are 2.3 eV for holes and 0.1 for electrons, against a measured 1.2 and 2.8 (Supardan and colleagues, 2019)."], "against_photoemission": "This very pair wasn't compared. In the check's SiO₂ on GaN, the barrier for holes is within 0.1 eV of the median of 2 series of measurements (whose values span 1.2 eV). This design may miss by another amount.", "quench_ps": 13.8, "partly_crystallised": false, "strongest_bragg_peak_of_the_cations": 0.265, "barriers_ev": {"electrons": 2.761, "holes": 2.697}, "r2scan_gap_at_one_k_point_ev": 2.303, "largest_force_left_ev_angstrom": 0.058, "structure_from_learned_potential": {"lattice_angstrom": [[9.567, 5.524, 0.0], [-9.567, 5.524, 0.0], [0.0, 0.0, 47.094]], "sites_fractional": [["Ga", 0.0173, 0.5043, 0.594], ["Ga", 0.1695, 0.8412, 0.5947], ["Ga", 0.9971, 0.0129, 0.5958], ["Ga", 0.1732, 0.3339, 0.5979], ["Ga", 0.3174, 0.6564, 0.5953], ["Ga", 0.3379, 0.1739, 0.5947], ["Ga", 0.5091, 0.5115, 0.6], ["Ga", 0.6656, 0.8325, 0.5899], ["Ga", 0.5018, 0.0066, 0.5971], ["Ga", 0.6698, 0.3349, 0.5972], ["Ga", 0.8462, 0.6723, 0.5979], ["Ga", 0.8244, 0.1648, 0.5927], ["N", 0.1682, 0.6754, 0.5792], ["N", 0.3358, 0.0061, 0.5818], ["N", 0.1703, 0.1689, 0.5816], ["N", 0.3409, 0.5036, 0.5831], ["N", 0.4937, 0.8302, 0.5854], ["N", 0.5056, 0.3446, 0.5836], ["N", 0.6765, 0.6698, 0.5828], ["N", 0.8272, 0.9985, 0.5797], ["N", 0.6613, 0.1695, 0.5802], ["N", 0.842, 0.5007, 0.5842], ["N", 0.0019, 0.845, 0.5829], ["N", 0.003, 0.3299, 0.5826], ["Ga", 0.1667, 0.6679, 0.5391], ["Ga", 0.3334, 0.001, 0.5407], ["Ga", 0.1673, 0.1669, 0.5407], ["Ga", 0.335, 0.4997, 0.5415], ["Ga", 0.4976, 0.8333, 0.5408], ["Ga", 0.501, 0.3355, 0.5416], ["Ga", 0.6678, 0.6648, 0.5407], ["Ga", 0.8341, 0.0004, 0.539], ["Ga", 0.6653, 0.1673, 0.54], ["Ga", 0.8341, 0.4996, 0.5416], ["Ga", 1.0, 0.8351, 0.5413], ["Ga", 0.0013, 0.3329, 0.5408], ["N", 0.0, 0.5, 0.527], ["N", 0.1667, 0.8333, 0.527], ["N", 0.0, 0.0, 0.527], ["N", 0.1667, 0.3333, 0.527], ["N", 0.3333, 0.6667, 0.527], ["N", 0.3333, 0.1667, 0.527], ["N", 0.5, 0.5, 0.527], ["N", 0.6667, 0.8333, 0.527], ["N", 0.5, 0.0, 0.527], ["N", 0.6667, 0.3333, 0.527], ["N", 0.8333, 0.6667, 0.527], ["N", 0.8333, 0.1667, 0.527], ["Ga", 0.0, 0.5, 0.4855], ["Ga", 0.1667, 0.8333, 0.4855], ["Ga", 0.0, 0.0, 0.4855], ["Ga", 0.1667, 0.3333, 0.4855], ["Ga", 0.3333, 0.6667, 0.4855], ["Ga", 0.3333, 0.1667, 0.4855], ["Ga", 0.5, 0.5, 0.4855], ["Ga", 0.6667, 0.8333, 0.4855], ["Ga", 0.5, 0.0, 0.4855], ["Ga", 0.6667, 0.3333, 0.4855], ["Ga", 0.8333, 0.6667, 0.4855], ["Ga", 0.8333, 0.1667, 0.4855], ["N", 0.1667, 0.6667, 0.4719], ["N", 0.3333, 1.0, 0.4719], ["N", 0.1667, 0.1667, 0.4719], ["N", 0.3333, 0.5, 0.4719], ["N", 0.5, 0.8333, 0.4719], ["N", 0.5, 0.3333, 0.4719], ["N", 0.6667, 0.6667, 0.4719], ["N", 0.8333, 1.0, 0.4719], ["N", 0.6667, 0.1667, 0.4719], ["N", 0.8333, 0.5, 0.4719], ["N", 0.0, 0.8333, 0.4719], ["N", 1.0, 0.3333, 0.4719], ["Ga", 0.1667, 0.6667, 0.4303], ["Ga", 0.3333, 1.0, 0.4303], ["Ga", 0.1667, 0.1667, 0.4303], ["Ga", 0.3333, 0.5, 0.4303], ["Ga", 0.5, 0.8333, 0.4303], ["Ga", 0.5, 0.3333, 0.4303], ["Ga", 0.6667, 0.6667, 0.4303], ["Ga", 0.8333, 1.0, 0.4303], ["Ga", 0.6667, 0.1667, 0.4303], ["Ga", 0.8333, 0.5, 0.4303], ["Ga", 0.0, 0.8333, 0.4303], ["Ga", 1.0, 0.3333, 0.4303], ["N", 0.0, 0.5, 0.4167], ["N", 0.1667, 0.8333, 0.4167], ["N", 0.0, 0.0, 0.4167], ["N", 0.1667, 0.3333, 0.4167], ["N", 0.3333, 0.6667, 0.4167], ["N", 0.3333, 0.1667, 0.4167], ["N", 0.5, 0.5, 0.4167], ["N", 0.6667, 0.8333, 0.4167], ["N", 0.5, 0.0, 0.4167], ["N", 0.6667, 0.3333, 0.4167], ["N", 0.8333, 0.6667, 0.4167], ["N", 0.8333, 0.1667, 0.4167], ["Ga", 0.0, 0.5, 0.3752], ["Ga", 0.1667, 0.8333, 0.3752], ["Ga", 0.0, 0.0, 0.3752], ["Ga", 0.1667, 0.3333, 0.3752], ["Ga", 0.3333, 0.6667, 0.3752], ["Ga", 0.3333, 0.1667, 0.3752], ["Ga", 0.5, 0.5, 0.3752], ["Ga", 0.6667, 0.8333, 0.3752], ["Ga", 0.5, 0.0, 0.3752], ["Ga", 0.6667, 0.3333, 0.3752], ["Ga", 0.8333, 0.6667, 0.3752], ["Ga", 0.8333, 0.1667, 0.3752], ["N", 0.1667, 0.6667, 0.3616], ["N", 0.3333, 1.0, 0.3616], ["N", 0.1667, 0.1667, 0.3616], ["N", 0.3333, 0.5, 0.3616], ["N", 0.5, 0.8333, 0.3616], ["N", 0.5, 0.3333, 0.3616], ["N", 0.6667, 0.6667, 0.3616], ["N", 0.8333, 1.0, 0.3616], ["N", 0.6667, 0.1667, 0.3616], ["N", 0.8333, 0.5, 0.3616], ["N", 0.0, 0.8333, 0.3616], ["N", 1.0, 0.3333, 0.3616], ["H", 0.3333, 1.0, 0.3399], ["H", 0.1667, 0.1667, 0.3399], ["H", 0.3333, 0.5, 0.3399], ["H", 0.5, 0.8333, 0.3399], ["H", 0.6667, 0.6667, 0.3399], ["H", 0.6667, 0.1667, 0.3399], ["H", 0.8333, 0.5, 0.3399], ["H", 0.0, 0.8333, 0.3399], ["H", 1.0, 0.3333, 0.3399], ["Ga", 0.0014, 0.5047, 0.9991], ["Ga", 0.1708, 0.831, 0.0033], ["Ga", 0.9964, 0.9989, 0.0009], ["Ga", 0.1674, 0.3341, 0.9991], ["Ga", 0.3325, 0.6664, 0.0029], ["Ga", 0.33, 0.1635, 0.999], ["Ga", 0.4938, 0.4956, 0.999], ["Ga", 0.6613, 0.8274, 0.9951], ["Ga", 0.5008, 0.0006, 0.9997], ["Ga", 0.6633, 0.3288, 0.9996], ["Ga", 0.8311, 0.6631, 0.0066], ["Ga", 0.8321, 0.1634, 0.999], ["N", 0.1635, 0.6641, 0.0159], ["N", 0.3355, 0.0018, 0.0144], ["N", 0.164, 0.1645, 0.0134], ["N", 0.3319, 0.4989, 0.0147], ["N", 0.5041, 0.8355, 0.0131], ["N", 0.4966, 0.3299, 0.0129], ["N", 0.6633, 0.6639, 0.0124], ["N", 0.827, 0.9929, 0.0125], ["N", 0.6689, 0.1664, 0.0139], ["N", 0.8294, 0.4954, 0.0138], ["N", 0.9988, 0.8309, 0.0142], ["N", 0.9987, 0.3343, 0.0118], ["Ga", 0.166, 0.6657, 0.0562], ["Ga", 0.3351, 0.0015, 0.0553], ["Ga", 0.1671, 0.167, 0.0548], ["Ga", 0.3329, 0.4993, 0.0553], ["Ga", 0.5018, 0.8347, 0.0545], ["Ga", 0.4995, 0.3327, 0.0544], ["Ga", 0.664, 0.6668, 0.0549], ["Ga", 0.8313, 0.9985, 0.0542], ["Ga", 0.6673, 0.1665, 0.0548], ["Ga", 0.8329, 0.4975, 0.0556], ["Ga", 0.001, 0.8344, 0.056], ["Ga", 0.0, 0.3334, 0.054], ["N", 0.0, 0.5, 0.0687], ["N", 0.1667, 0.8333, 0.0687], ["N", 0.0, 0.0, 0.0687], ["N", 0.1667, 0.3333, 0.0687], ["N", 0.3333, 0.6667, 0.0687], ["N", 0.3333, 0.1667, 0.0687], ["N", 0.5, 0.5, 0.0687], ["N", 0.6667, 0.8333, 0.0687], ["N", 0.5, 0.0, 0.0687], ["N", 0.6667, 0.3333, 0.0687], ["N", 0.8333, 0.6667, 0.0687], ["N", 0.8333, 0.1667, 0.0687], ["Ga", 0.0, 0.5, 0.1103], ["Ga", 0.1667, 0.8333, 0.1103], ["Ga", 0.0, 0.0, 0.1103], ["Ga", 0.1667, 0.3333, 0.1103], ["Ga", 0.3333, 0.6667, 0.1103], ["Ga", 0.3333, 0.1667, 0.1103], ["Ga", 0.5, 0.5, 0.1103], ["Ga", 0.6667, 0.8333, 0.1103], ["Ga", 0.5, 0.0, 0.1103], ["Ga", 0.6667, 0.3333, 0.1103], ["Ga", 0.8333, 0.6667, 0.1103], ["Ga", 0.8333, 0.1667, 0.1103], ["N", 0.1667, 0.6667, 0.1239], ["N", 0.3333, 1.0, 0.1239], ["N", 0.1667, 0.1667, 0.1239], ["N", 0.3333, 0.5, 0.1239], ["N", 0.5, 0.8333, 0.1239], ["N", 0.5, 0.3333, 0.1239], ["N", 0.6667, 0.6667, 0.1239], ["N", 0.8333, 1.0, 0.1239], ["N", 0.6667, 0.1667, 0.1239], ["N", 0.8333, 0.5, 0.1239], ["N", 0.0, 0.8333, 0.1239], ["N", 1.0, 0.3333, 0.1239], ["Ga", 0.1667, 0.6667, 0.1654], ["Ga", 0.3333, 1.0, 0.1654], ["Ga", 0.1667, 0.1667, 0.1654], ["Ga", 0.3333, 0.5, 0.1654], ["Ga", 0.5, 0.8333, 0.1654], ["Ga", 0.5, 0.3333, 0.1654], ["Ga", 0.6667, 0.6667, 0.1654], ["Ga", 0.8333, 1.0, 0.1654], ["Ga", 0.6667, 0.1667, 0.1654], ["Ga", 0.8333, 0.5, 0.1654], ["Ga", 0.0, 0.8333, 0.1654], ["Ga", 1.0, 0.3333, 0.1654], ["N", 0.0, 0.5, 0.179], ["N", 0.1667, 0.8333, 0.179], ["N", 0.0, 0.0, 0.179], ["N", 0.1667, 0.3333, 0.179], ["N", 0.3333, 0.6667, 0.179], ["N", 0.3333, 0.1667, 0.179], ["N", 0.5, 0.5, 0.179], ["N", 0.6667, 0.8333, 0.179], ["N", 0.5, 0.0, 0.179], ["N", 0.6667, 0.3333, 0.179], ["N", 0.8333, 0.6667, 0.179], ["N", 0.8333, 0.1667, 0.179], ["Ga", 0.0, 0.5, 0.2206], ["Ga", 0.1667, 0.8333, 0.2206], ["Ga", 0.0, 0.0, 0.2206], ["Ga", 0.1667, 0.3333, 0.2206], ["Ga", 0.3333, 0.6667, 0.2206], ["Ga", 0.3333, 0.1667, 0.2206], ["Ga", 0.5, 0.5, 0.2206], ["Ga", 0.6667, 0.8333, 0.2206], ["Ga", 0.5, 0.0, 0.2206], ["Ga", 0.6667, 0.3333, 0.2206], ["Ga", 0.8333, 0.6667, 0.2206], ["Ga", 0.8333, 0.1667, 0.2206], ["N", 0.1667, 0.6667, 0.2342], ["N", 0.3333, 1.0, 0.2342], ["N", 0.1667, 0.1667, 0.2342], ["N", 0.3333, 0.5, 0.2342], ["N", 0.5, 0.8333, 0.2342], ["N", 0.5, 0.3333, 0.2342], ["N", 0.6667, 0.6667, 0.2342], ["N", 0.8333, 1.0, 0.2342], ["N", 0.6667, 0.1667, 0.2342], ["N", 0.8333, 0.5, 0.2342], ["N", 0.0, 0.8333, 0.2342], ["N", 1.0, 0.3333, 0.2342], ["H", 0.3333, 1.0, 0.2558], ["H", 0.1667, 0.1667, 0.2558], ["H", 0.3333, 0.5, 0.2558], ["H", 0.5, 0.8333, 0.2558], ["H", 0.6667, 0.6667, 0.2558], ["H", 0.6667, 0.1667, 0.2558], ["H", 0.8333, 0.5, 0.2558], ["H", 0.0, 0.8333, 0.2558], ["H", 1.0, 0.3333, 0.2558], ["Si", 0.0923, 0.4028, 0.8027], ["O", 0.0553, 0.2472, 0.8102], ["Si", 0.2105, 0.5409, 0.8585], ["O", 0.4826, 0.3453, 0.8168], ["O", 0.328, 0.3279, 0.6837], ["O", 0.1353, 0.4325, 0.7698], ["Si", 0.5497, 0.2039, 0.713], ["Si", 0.4106, 0.1798, 0.8243], ["O", 0.8922, 0.5555, 0.715], ["O", 0.9917, 0.5573, 0.9631], ["O", 0.6972, 0.1662, 0.9187], ["O", 0.6453, 0.1313, 0.7168], ["O", 0.9531, 0.4127, 0.8075], ["O", 0.184, 0.6872, 0.9206], ["O", 0.6288, 0.0351, 0.8683], ["Si", 0.5156, 0.6726, 0.8667], ["O", 0.615, 0.6085, 0.796], ["O", 0.3645, 0.4678, 0.7876], ["Si", 0.1084, 0.4834, 0.6563], ["O", 0.9009, 0.3002, 0.8659], ["O", 0.3411, 0.3212, 0.9181], ["Si", 0.5962, 0.9763, 0.7287], ["O", 0.5594, 0.9697, 0.7622], ["O", 0.3511, 0.677, 0.7576], ["O", 0.5874, 0.6921, 0.8982], ["O", 0.1231, 0.8544, 0.7999], ["O", 0.8005, 0.05, 0.8257], ["Si", 0.7986, 0.9363, 0.6934], ["Si", 0.9639, 0.1019, 0.8266], ["Si", 0.5915, 0.173, 0.9431], ["O", 0.184, 0.8622, 0.9649], ["Nb", 0.7678, 0.3654, 0.8079], ["O", 0.1986, 0.0682, 0.7679], ["O", 0.0345, 0.5756, 0.6625], ["Si", 0.8128, 0.1142, 0.9275], ["Si", 0.7205, 0.5967, 0.7747], ["O", 0.695, 0.367, 0.8841], ["O", 0.2386, 0.3247, 0.6332], ["Si", 0.0335, 0.7167, 0.6518], ["O", 0.467, 0.4798, 0.9612], ["O", 0.8303, 0.1398, 0.9608], ["O", 0.4834, 0.1639, 0.6815], ["O", 0.2059, 0.0158, 0.7137], ["Si", 0.0164, 0.7481, 0.7768], ["Si", 0.3273, 0.4226, 0.9423], ["O", 0.767, 0.1266, 0.6293], ["O", 0.0267, 0.7968, 0.743], ["O", 0.2442, 0.1155, 0.8229], ["O", 0.851, 0.0855, 0.6787], ["O", 0.6357, 0.3687, 0.7158], ["O", 0.1401, 0.0791, 0.6667], ["O", 0.7091, 0.8149, 0.6698], ["O", 0.4238, 0.1459, 0.8581], ["O", 0.4466, 0.8597, 0.715], ["Si", 0.6164, 0.644, 0.6682], ["O", 0.704, 0.6073, 0.7407], ["O", 0.0246, 0.61, 0.767], ["O", 0.828, 0.5153, 0.8386], ["O", 0.9356, 0.9337, 0.7039], ["Si", 0.2774, 0.0271, 0.7438], ["O", 0.515, 0.0338, 0.9615], ["O", 0.9238, 0.5058, 0.9094], ["Nb", 0.591, 0.1829, 0.8763], ["O", 0.5419, 0.9473, 0.8161], ["Si", 0.3186, 0.7756, 0.7369], ["Si", 0.0819, 0.959, 0.6912], ["O", 0.313, 0.6904, 0.9666], ["O", 0.4804, 0.1722, 0.9176], ["O", 0.8897, 0.6767, 0.6352], ["Si", 0.4789, 0.4899, 0.8123], ["O", 0.162, 0.3945, 0.8755], ["O", 0.3169, 0.5413, 0.9242], ["O", 0.2908, 0.8907, 0.7531], ["O", 0.746, 0.956, 0.9159], ["O", 0.1736, 0.6773, 0.7194], ["O", 0.2203, 0.4996, 0.6801], ["O", 0.6382, 0.7797, 0.957], ["O", 0.314, 0.4538, 0.7301], ["O", 0.209, 0.5128, 0.8245], ["O", 0.3621, 0.6603, 0.869], ["O", 0.4363, 0.1514, 0.7384], ["O", 0.0506, 0.8084, 0.6799], ["Si", 0.0295, 0.6548, 0.7327], ["O", 0.2064, 0.045, 0.9111], ["Si", 0.012, 0.2541, 0.8789], ["O", 0.9911, 0.9922, 0.8092], ["O", 0.9774, 0.7422, 0.9274], ["Si", 0.3375, 0.1796, 0.9263], ["Si", 0.2611, 0.2299, 0.6559], ["O", 0.3043, 0.14, 0.9597], ["Si", 0.1398, 0.0098, 0.7996], ["O", 0.9915, 0.9763, 0.9618], ["Nb", 0.0975, 0.9232, 0.9412], ["Si", 0.32, 0.6848, 0.9332], ["Si", 0.8996, 0.1529, 0.6478], ["Si", 0.6105, 0.8059, 0.9243], ["O", 0.657, 0.3151, 0.9608], ["O", 0.0927, 0.5861, 0.863], ["O", 0.1683, 0.809, 0.6321], ["O", 0.7102, 0.1982, 0.7865], ["Si", 0.5627, 0.0535, 0.7906], ["O", 0.7092, 0.9298, 0.7212], ["O", 0.6241, 0.8099, 0.8492], ["O", 0.4847, 0.6018, 0.6892], ["O", 0.4668, 0.8139, 0.9216], ["O", 0.0068, 0.1286, 0.8602], ["O", 0.4477, 0.1012, 0.7991], ["O", 0.9942, 0.3207, 0.653], ["Nb", 0.8974, 0.4684, 0.8703], ["Si", 0.7351, 0.5331, 0.7136], ["O", 0.8662, 0.7165, 0.7872], ["O", 0.3647, 0.187, 0.6367], ["Si", 0.024, 0.6216, 0.932], ["O", 0.4792, 0.0263, 0.6345], ["O", 0.4806, 0.5421, 0.8449], ["Si", 0.3339, 0.4696, 0.6958], ["O", 0.1701, 0.5348, 0.6235], ["O", 0.96, 0.2055, 0.9108], ["O", 0.7106, 0.5879, 0.6838], ["O", 0.7126, 0.4468, 0.7796], ["O", 0.9802, 0.0915, 0.629], ["Si", 0.6498, 0.9604, 0.8404], ["O", 0.5623, 0.5856, 0.6365], ["Si", 0.2987, 0.5107, 0.7608], ["O", 0.6377, 0.3086, 0.6354], ["O", 0.658, 0.242, 0.8369], ["O", 0.1867, 0.3375, 0.961], ["Si", 0.5049, 0.1702, 0.6477]]}, "structure_after_r2scan": {"lattice_angstrom": [[9.567, 5.524, 0.0], [-9.567, 5.524, 0.0], [0.0, 0.0, 47.094]], "sites_fractional": [["Ga", 0.0146, 0.5014, 0.594], ["Ga", 0.1679, 0.8381, 0.595], ["Ga", 0.9957, 0.0099, 0.5959], ["Ga", 0.1721, 0.3333, 0.5982], ["Ga", 0.3166, 0.6544, 0.5957], ["Ga", 0.336, 0.1717, 0.5948], ["Ga", 0.5082, 0.5097, 0.5995], ["Ga", 0.6659, 0.8329, 0.5907], ["Ga", 0.5005, 0.0045, 0.5974], ["Ga", 0.6677, 0.3329, 0.5973], ["Ga", 0.8444, 0.6704, 0.598], ["Ga", 0.8222, 0.1619, 0.5927], ["N", 0.1672, 0.6723, 0.5795], ["N", 0.3341, 0.0039, 0.582], ["N", 0.1687, 0.1675, 0.5818], ["N", 0.3394, 0.5016, 0.5832], ["N", 0.493, 0.8288, 0.5854], ["N", 0.5037, 0.3422, 0.5835], ["N", 0.6754, 0.6694, 0.5829], ["N", 0.8274, 0.9975, 0.5795], ["N", 0.6599, 0.1677, 0.5803], ["N", 0.8398, 0.4987, 0.5841], ["N", 0.001, 0.8426, 0.583], ["N", 0.0008, 0.3272, 0.5827], ["Ga", 0.1667, 0.6677, 0.5393], ["Ga", 0.3332, 0.0007, 0.5409], ["Ga", 0.1671, 0.1667, 0.5408], ["Ga", 0.3346, 0.4994, 0.5416], ["Ga", 0.4975, 0.8331, 0.5411], ["Ga", 0.5008, 0.3351, 0.5416], ["Ga", 0.6679, 0.6652, 0.5409], ["Ga", 0.834, 0.0002, 0.5391], ["Ga", 0.665, 0.1671, 0.5401], ["Ga", 0.8338, 0.4993, 0.5416], ["Ga", 1.0, 0.8349, 0.5414], ["Ga", 0.001, 0.3324, 0.5409], ["N", 0.0, 0.5, 0.527], ["N", 0.1667, 0.8333, 0.527], ["N", 0.0, 0.0, 0.527], ["N", 0.1667, 0.3333, 0.527], ["N", 0.3333, 0.6667, 0.527], ["N", 0.3333, 0.1667, 0.527], ["N", 0.5, 0.5, 0.527], ["N", 0.6667, 0.8333, 0.527], ["N", 0.5, 0.0, 0.527], ["N", 0.6667, 0.3333, 0.527], ["N", 0.8333, 0.6667, 0.527], ["N", 0.8333, 0.1667, 0.527], ["Ga", 0.0, 0.5, 0.4855], ["Ga", 0.1667, 0.8333, 0.4855], ["Ga", 0.0, 0.0, 0.4855], ["Ga", 0.1667, 0.3333, 0.4855], ["Ga", 0.3333, 0.6667, 0.4855], ["Ga", 0.3333, 0.1667, 0.4855], ["Ga", 0.5, 0.5, 0.4855], ["Ga", 0.6667, 0.8333, 0.4855], ["Ga", 0.5, 0.0, 0.4855], ["Ga", 0.6667, 0.3333, 0.4855], ["Ga", 0.8333, 0.6667, 0.4855], ["Ga", 0.8333, 0.1667, 0.4855], ["N", 0.1667, 0.6667, 0.4719], ["N", 0.3333, 1.0, 0.4719], ["N", 0.1667, 0.1667, 0.4719], ["N", 0.3333, 0.5, 0.4719], ["N", 0.5, 0.8333, 0.4719], ["N", 0.5, 0.3333, 0.4719], ["N", 0.6667, 0.6667, 0.4719], ["N", 0.8333, 1.0, 0.4719], ["N", 0.6667, 0.1667, 0.4719], ["N", 0.8333, 0.5, 0.4719], ["N", 0.0, 0.8333, 0.4719], ["N", 1.0, 0.3333, 0.4719], ["Ga", 0.1667, 0.6667, 0.4303], ["Ga", 0.3333, 1.0, 0.4303], ["Ga", 0.1667, 0.1667, 0.4303], ["Ga", 0.3333, 0.5, 0.4303], ["Ga", 0.5, 0.8333, 0.4303], ["Ga", 0.5, 0.3333, 0.4303], ["Ga", 0.6667, 0.6667, 0.4303], ["Ga", 0.8333, 1.0, 0.4303], ["Ga", 0.6667, 0.1667, 0.4303], ["Ga", 0.8333, 0.5, 0.4303], ["Ga", 0.0, 0.8333, 0.4303], ["Ga", 1.0, 0.3333, 0.4303], ["N", 0.0, 0.5, 0.4167], ["N", 0.1667, 0.8333, 0.4167], ["N", 0.0, 0.0, 0.4167], ["N", 0.1667, 0.3333, 0.4167], ["N", 0.3333, 0.6667, 0.4167], ["N", 0.3333, 0.1667, 0.4167], ["N", 0.5, 0.5, 0.4167], ["N", 0.6667, 0.8333, 0.4167], ["N", 0.5, 0.0, 0.4167], ["N", 0.6667, 0.3333, 0.4167], ["N", 0.8333, 0.6667, 0.4167], ["N", 0.8333, 0.1667, 0.4167], ["Ga", 0.0, 0.5, 0.3752], ["Ga", 0.1667, 0.8333, 0.3752], ["Ga", 0.0, 0.0, 0.3752], ["Ga", 0.1667, 0.3333, 0.3752], ["Ga", 0.3333, 0.6667, 0.3752], ["Ga", 0.3333, 0.1667, 0.3752], ["Ga", 0.5, 0.5, 0.3752], ["Ga", 0.6667, 0.8333, 0.3752], ["Ga", 0.5, 0.0, 0.3752], ["Ga", 0.6667, 0.3333, 0.3752], ["Ga", 0.8333, 0.6667, 0.3752], ["Ga", 0.8333, 0.1667, 0.3752], ["N", 0.1667, 0.6667, 0.3616], ["N", 0.3333, 1.0, 0.3616], ["N", 0.1667, 0.1667, 0.3616], ["N", 0.3333, 0.5, 0.3616], ["N", 0.5, 0.8333, 0.3616], ["N", 0.5, 0.3333, 0.3616], ["N", 0.6667, 0.6667, 0.3616], ["N", 0.8333, 1.0, 0.3616], ["N", 0.6667, 0.1667, 0.3616], ["N", 0.8333, 0.5, 0.3616], ["N", 0.0, 0.8333, 0.3616], ["N", 1.0, 0.3333, 0.3616], ["H", 0.3333, 1.0, 0.3399], ["H", 0.1667, 0.1667, 0.3399], ["H", 0.3333, 0.5, 0.3399], ["H", 0.5, 0.8333, 0.3399], ["H", 0.6667, 0.6667, 0.3399], ["H", 0.6667, 0.1667, 0.3399], ["H", 0.8333, 0.5, 0.3399], ["H", 0.0, 0.8333, 0.3399], ["H", 1.0, 0.3333, 0.3399], ["Ga", 0.0024, 0.5058, 0.9989], ["Ga", 0.1715, 0.8321, 0.0031], ["Ga", 0.9973, 0.9994, 0.0008], ["Ga", 0.1686, 0.3347, 0.9989], ["Ga", 0.3333, 0.6671, 0.0029], ["Ga", 0.3311, 0.1642, 0.9989], ["Ga", 0.4947, 0.4963, 0.9991], ["Ga", 0.662, 0.8277, 0.9952], ["Ga", 0.5019, 0.0017, 0.9996], ["Ga", 0.6645, 0.3292, 0.9996], ["Ga", 0.8325, 0.6641, 0.0062], ["Ga", 0.8329, 0.1639, 0.9991], ["N", 0.1644, 0.665, 0.0157], ["N", 0.3367, 0.0027, 0.0143], ["N", 0.1652, 0.1652, 0.0133], ["N", 0.3327, 0.4996, 0.0147], ["N", 0.5049, 0.8363, 0.013], ["N", 0.4979, 0.3306, 0.0129], ["N", 0.6643, 0.6645, 0.0124], ["N", 0.8281, 0.9934, 0.0125], ["N", 0.6699, 0.167, 0.0139], ["N", 0.8305, 0.4962, 0.0137], ["N", 0.0, 0.832, 0.0142], ["N", 0.9999, 0.3353, 0.0117], ["Ga", 0.1661, 0.6659, 0.0561], ["Ga", 0.3352, 0.0017, 0.0552], ["Ga", 0.1672, 0.1672, 0.0547], ["Ga", 0.3329, 0.4994, 0.0553], ["Ga", 0.5019, 0.8349, 0.0545], ["Ga", 0.4995, 0.3327, 0.0544], ["Ga", 0.6642, 0.6669, 0.0549], ["Ga", 0.8314, 0.9985, 0.0542], ["Ga", 0.6672, 0.1665, 0.0548], ["Ga", 0.8329, 0.4976, 0.0555], ["Ga", 0.0011, 0.8345, 0.056], ["Ga", 0.0002, 0.3336, 0.0539], ["N", 0.0, 0.5, 0.0687], ["N", 0.1667, 0.8333, 0.0687], ["N", 0.0, 0.0, 0.0687], ["N", 0.1667, 0.3333, 0.0687], ["N", 0.3333, 0.6667, 0.0687], ["N", 0.3333, 0.1667, 0.0687], ["N", 0.5, 0.5, 0.0687], ["N", 0.6667, 0.8333, 0.0687], ["N", 0.5, 0.0, 0.0687], ["N", 0.6667, 0.3333, 0.0687], ["N", 0.8333, 0.6667, 0.0687], ["N", 0.8333, 0.1667, 0.0687], ["Ga", 0.0, 0.5, 0.1103], ["Ga", 0.1667, 0.8333, 0.1103], ["Ga", 0.0, 0.0, 0.1103], ["Ga", 0.1667, 0.3333, 0.1103], ["Ga", 0.3333, 0.6667, 0.1103], ["Ga", 0.3333, 0.1667, 0.1103], ["Ga", 0.5, 0.5, 0.1103], ["Ga", 0.6667, 0.8333, 0.1103], ["Ga", 0.5, 0.0, 0.1103], ["Ga", 0.6667, 0.3333, 0.1103], ["Ga", 0.8333, 0.6667, 0.1103], ["Ga", 0.8333, 0.1667, 0.1103], ["N", 0.1667, 0.6667, 0.1239], ["N", 0.3333, 1.0, 0.1239], ["N", 0.1667, 0.1667, 0.1239], ["N", 0.3333, 0.5, 0.1239], ["N", 0.5, 0.8333, 0.1239], ["N", 0.5, 0.3333, 0.1239], ["N", 0.6667, 0.6667, 0.1239], ["N", 0.8333, 1.0, 0.1239], ["N", 0.6667, 0.1667, 0.1239], ["N", 0.8333, 0.5, 0.1239], ["N", 0.0, 0.8333, 0.1239], ["N", 1.0, 0.3333, 0.1239], ["Ga", 0.1667, 0.6667, 0.1654], ["Ga", 0.3333, 1.0, 0.1654], ["Ga", 0.1667, 0.1667, 0.1654], ["Ga", 0.3333, 0.5, 0.1654], ["Ga", 0.5, 0.8333, 0.1654], ["Ga", 0.5, 0.3333, 0.1654], ["Ga", 0.6667, 0.6667, 0.1654], ["Ga", 0.8333, 1.0, 0.1654], ["Ga", 0.6667, 0.1667, 0.1654], ["Ga", 0.8333, 0.5, 0.1654], ["Ga", 0.0, 0.8333, 0.1654], ["Ga", 1.0, 0.3333, 0.1654], ["N", 0.0, 0.5, 0.179], ["N", 0.1667, 0.8333, 0.179], ["N", 0.0, 0.0, 0.179], ["N", 0.1667, 0.3333, 0.179], ["N", 0.3333, 0.6667, 0.179], ["N", 0.3333, 0.1667, 0.179], ["N", 0.5, 0.5, 0.179], ["N", 0.6667, 0.8333, 0.179], ["N", 0.5, 0.0, 0.179], ["N", 0.6667, 0.3333, 0.179], ["N", 0.8333, 0.6667, 0.179], ["N", 0.8333, 0.1667, 0.179], ["Ga", 0.0, 0.5, 0.2206], ["Ga", 0.1667, 0.8333, 0.2206], ["Ga", 0.0, 0.0, 0.2206], ["Ga", 0.1667, 0.3333, 0.2206], ["Ga", 0.3333, 0.6667, 0.2206], ["Ga", 0.3333, 0.1667, 0.2206], ["Ga", 0.5, 0.5, 0.2206], ["Ga", 0.6667, 0.8333, 0.2206], ["Ga", 0.5, 0.0, 0.2206], ["Ga", 0.6667, 0.3333, 0.2206], ["Ga", 0.8333, 0.6667, 0.2206], ["Ga", 0.8333, 0.1667, 0.2206], ["N", 0.1667, 0.6667, 0.2342], ["N", 0.3333, 1.0, 0.2342], ["N", 0.1667, 0.1667, 0.2342], ["N", 0.3333, 0.5, 0.2342], ["N", 0.5, 0.8333, 0.2342], ["N", 0.5, 0.3333, 0.2342], ["N", 0.6667, 0.6667, 0.2342], ["N", 0.8333, 1.0, 0.2342], ["N", 0.6667, 0.1667, 0.2342], ["N", 0.8333, 0.5, 0.2342], ["N", 0.0, 0.8333, 0.2342], ["N", 1.0, 0.3333, 0.2342], ["H", 0.3333, 1.0, 0.2558], ["H", 0.1667, 0.1667, 0.2558], ["H", 0.3333, 0.5, 0.2558], ["H", 0.5, 0.8333, 0.2558], ["H", 0.6667, 0.6667, 0.2558], ["H", 0.6667, 0.1667, 0.2558], ["H", 0.8333, 0.5, 0.2558], ["H", 0.0, 0.8333, 0.2558], ["H", 1.0, 0.3333, 0.2558], ["Si", 0.0947, 0.3923, 0.8033], ["O", 0.0661, 0.2393, 0.811], ["Si", 0.2131, 0.5383, 0.8583], ["O", 0.4732, 0.3345, 0.8177], ["O", 0.3234, 0.3211, 0.6838], ["O", 0.1313, 0.4221, 0.77], ["Si", 0.5428, 0.1923, 0.7134], ["Si", 0.4092, 0.1699, 0.8249], ["O", 0.8848, 0.5476, 0.7149], ["O", 0.9924, 0.5589, 0.9628], ["O", 0.6995, 0.1657, 0.9185], ["O", 0.6352, 0.1158, 0.7157], ["O", 0.9529, 0.395, 0.8091], ["O", 0.1866, 0.688, 0.9205], ["O", 0.6338, 0.0318, 0.8682], ["Si", 0.5178, 0.67, 0.8666], ["O", 0.6068, 0.5994, 0.7962], ["O", 0.3587, 0.4549, 0.7877], ["Si", 0.0986, 0.4716, 0.6561], ["O", 0.9017, 0.2984, 0.8667], ["O", 0.3452, 0.3229, 0.9181], ["Si", 0.5877, 0.9626, 0.7284], ["O", 0.5549, 0.9606, 0.762], ["O", 0.3468, 0.667, 0.7587], ["O", 0.5895, 0.6917, 0.8982], ["O", 0.1151, 0.8374, 0.8008], ["O", 0.8052, 0.0491, 0.8258], ["Si", 0.7934, 0.9261, 0.6934], ["Si", 0.9672, 0.0959, 0.8276], ["Si", 0.5939, 0.1734, 0.9429], ["O", 0.1845, 0.8624, 0.9648], ["Nb", 0.7711, 0.3594, 0.8072], ["O", 0.1941, 0.0542, 0.7694], ["O", 0.0255, 0.5648, 0.6619], ["Si", 0.8147, 0.1137, 0.9278], ["Si", 0.7124, 0.5871, 0.775], ["O", 0.6983, 0.3658, 0.8834], ["O", 0.2268, 0.3135, 0.6339], ["Si", 0.0278, 0.7087, 0.6519], ["O", 0.4683, 0.4815, 0.9614], ["O", 0.8303, 0.1393, 0.961], ["O", 0.4778, 0.1608, 0.6816], ["O", 0.1985, 0.0039, 0.7149], ["Si", 0.0062, 0.7347, 0.7775], ["Si", 0.3294, 0.423, 0.9422], ["O", 0.7585, 0.1082, 0.6287], ["O", 0.0217, 0.7844, 0.7438], ["O", 0.2418, 0.0969, 0.8244], ["O", 0.8455, 0.0759, 0.6789], ["O", 0.6323, 0.356, 0.7178], ["O", 0.1392, 0.0698, 0.6674], ["O", 0.7056, 0.8037, 0.67], ["O", 0.4278, 0.1391, 0.8585], ["O", 0.4369, 0.8449, 0.7153], ["Si", 0.6075, 0.6334, 0.6683], ["O", 0.6956, 0.5971, 0.7409], ["O", 0.0069, 0.5917, 0.768], ["O", 0.8309, 0.5108, 0.8372], ["O", 0.9311, 0.9251, 0.7041], ["Si", 0.2712, 0.0143, 0.7448], ["O", 0.5172, 0.0342, 0.9614], ["O", 0.9267, 0.5077, 0.9088], ["Nb", 0.5975, 0.1814, 0.876], ["O", 0.5461, 0.943, 0.8159], ["Si", 0.3111, 0.7627, 0.7379], ["Si", 0.0776, 0.9492, 0.6917], ["O", 0.3123, 0.6867, 0.9665], ["O", 0.4844, 0.1745, 0.9177], ["O", 0.8849, 0.6725, 0.6354], ["Si", 0.4729, 0.4802, 0.8129], ["O", 0.1636, 0.3921, 0.8755], ["O", 0.3184, 0.5409, 0.9238], ["O", 0.2849, 0.8782, 0.754], ["O", 0.7482, 0.9556, 0.9161], ["O", 0.1643, 0.6612, 0.7211], ["O", 0.2029, 0.481, 0.681], ["O", 0.6401, 0.7798, 0.9571], ["O", 0.3102, 0.4467, 0.73], ["O", 0.2117, 0.5073, 0.8245], ["O", 0.3648, 0.6592, 0.8686], ["O", 0.4299, 0.1378, 0.7388], ["O", 0.0464, 0.7988, 0.6803], ["Si", 0.0197, 0.64, 0.7338], ["O", 0.2105, 0.0471, 0.9109], ["Si", 0.0133, 0.2526, 0.8794], ["O", 0.9895, 0.9806, 0.8112], ["O", 0.9813, 0.7446, 0.9267], ["Si", 0.3413, 0.181, 0.9262], ["Si", 0.2555, 0.2219, 0.6562], ["O", 0.3076, 0.1413, 0.9596], ["Si", 0.1357, 0.9945, 0.8011], ["O", 0.9936, 0.976, 0.9617], ["Nb", 0.1002, 0.9247, 0.9409], ["Si", 0.3216, 0.684, 0.9331], ["Si", 0.8921, 0.1399, 0.6476], ["Si", 0.6124, 0.8052, 0.9243], ["O", 0.6607, 0.3147, 0.9608], ["O", 0.0955, 0.5835, 0.8626], ["O", 0.163, 0.8008, 0.6323], ["O", 0.7097, 0.1916, 0.7857], ["Si", 0.5631, 0.0475, 0.7903], ["O", 0.7012, 0.9167, 0.721], ["O", 0.6277, 0.806, 0.8489], ["O", 0.4717, 0.5959, 0.6878], ["O", 0.4688, 0.8133, 0.9217], ["O", 0.007, 0.1248, 0.8613], ["O", 0.4484, 0.0945, 0.7994], ["O", 0.9818, 0.3099, 0.6513], ["Nb", 0.9005, 0.4689, 0.8698], ["Si", 0.7257, 0.5204, 0.7142], ["O", 0.8576, 0.7094, 0.7873], ["O", 0.3618, 0.1845, 0.6366], ["Si", 0.0263, 0.6231, 0.9316], ["O", 0.4741, 0.0219, 0.6348], ["O", 0.4804, 0.5369, 0.8453], ["Si", 0.3249, 0.4608, 0.6957], ["O", 0.1681, 0.5278, 0.6239], ["O", 0.9631, 0.2055, 0.9115], ["O", 0.6926, 0.5687, 0.6845], ["O", 0.7054, 0.4383, 0.7802], ["O", 0.9727, 0.0743, 0.6302], ["Si", 0.6539, 0.9571, 0.8403], ["O", 0.5575, 0.5778, 0.6363], ["Si", 0.2946, 0.5006, 0.7611], ["O", 0.6349, 0.3029, 0.6354], ["O", 0.6611, 0.2396, 0.8365], ["O", 0.1887, 0.3379, 0.9609], ["Si", 0.5006, 0.1662, 0.6479]]}, "definitions": "The barrier for holes is the channel's valence edge less the insulator's, and that for electrons is the insulator's conduction edge less the channel's. By our own rule, the glass's valence edge passes over one filled level for every 20 anions, which in oxides usually puts it 0.2 to 0.7 eV under the highest, and with nitrogen can put it further. Its conduction edge passes over up to as many empty levels that are spread over fewer than ten atoms.", "run_times": ["r²SCAN and HSE06 on the channel's crystal (4 atoms): 11 s on 16 vCPUs (Intel Xeon).", "melt, quench and vibrations of the glass with PET-MAD, 6 runs (113 atoms): 2,603 to 3,051 s each on 4 vCPUs (AMD EPYC).", "r²SCAN relaxation of the glass in the DFT code, 6 runs (113 atoms): 96 to 999 s each on 16 vCPUs (AMD EPYC, Intel Xeon).", "levels of the glass in the DFT code, once with HSE06 and twice with dielectric-dependent PBE0, 6 runs (113 atoms): 192 to 512 s each on 16 vCPUs (AMD EPYC, Intel Xeon).", "melt and quench of the insulator on the channel with PET-MAD, 10 runs (296 atoms): 634 to 1,875 s each on 16 vCPUs (AMD EPYC, Intel Xeon).", "r²SCAN relaxation of the stack in the DFT code, 10 runs (386 atoms): 375 to 1,312 s each on 16 vCPUs (AMD EPYC, Intel Xeon)."]}